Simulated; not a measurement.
{"formula": "V6Mo", "space_group": "C2/m", "property": "electric field gradients and quadrupole couplings", "method": {"name": "r²SCAN", "program": "dft", "known_error": "In our tests on 74 crystals, none a known magnet or with a U, 83 quadrupole couplings lay typically 10% from the measured ones, but small ones can be far off, and in four salts with nearly degenerate d orbitals Fe's Mössbauer splittings were mostly 1.6 to 3 times too large."}, "notes": ["The gradients are for atoms at rest. Vzz is the tensor's principal value of largest size. A coupling is the size of eQVzz/h, for the isotope's tabulated quadrupole moment Q (Stone, IAEA, INDC(NDS)-0833, 2021). A site's number counts its element's sites in the structure's order.", "The gradients are those of the magnetic state, whose order, uneven filling of the orbitals or slight distortion can give a site a gradient or an asymmetry that the structure's symmetry forbids. Where it makes a site's atoms differ, the largest is given. An NQR line leaves out the hyperfine field of that order, which would split it.", "The remaining notes are on the crystal's structure and ground state.", "r²SCAN can give a metal moments that are too large, or that the real one lacks, and can choose the wrong order."], "caution": "Some of these results are doubtful; see the notes after them.", "values": {"sites": {"V1": {"Vzz_1e21_V_per_m2": -0.33, "asymmetry": 0.82, "Vzz_axis": "towards a neighbouring V", "isotope": "51V", "quadrupole_coupling_size_MHz": 0.411, "highest_NQR_line_MHz": 0.082}, "V2": {"Vzz_1e21_V_per_m2": 0.35, "asymmetry": 0.6, "Vzz_axis": "along b", "isotope": "51V", "quadrupole_coupling_size_MHz": 0.445, "highest_NQR_line_MHz": 0.092}, "V3": {"Vzz_1e21_V_per_m2": 0.31, "asymmetry": 0.48, "Vzz_axis": "at 55° to its shortest bond (to Mo)", "isotope": "51V", "quadrupole_coupling_size_MHz": 0.396, "highest_NQR_line_MHz": 0.083}, "Mo": {"Vzz_1e21_V_per_m2": 2.04, "asymmetry": 0.46, "isotope": "95Mo", "quadrupole_coupling_size_MHz": 1.08, "highest_NQR_line_MHz": 0.313}}}, "structure": {"cell": {"a": 9.125, "b": 4.202, "c": 5.02, "beta": 96.53}, "sites": [["V", "4i", 0.1441, 0, 0.58], ["V", "4i", 0.2799, 0, 0.1455], ["V", "4i", 0.4297, 0, 0.7122], ["Mo", "2a", 0, 0, 0]], "relaxed_in": "r²SCAN", "starting_structure": "a guess, made by putting other elements into another crystal's structure, and relaxing or resizing it with learned potentials"}, "ground_state": {"method": "r²SCAN", "program": "dft", "energy_above_hull_meV_per_atom": 7, "magnetic_order": "antiferromagnetic", "kind_of_order_is_decided_in_this_method": false}, "notes_on_the_results": {"notes": ["At V1, a coarser mesh of k-points changes the gradient by 8%.", "At V2, a coarser mesh of k-points changes the gradient by 7%.", "At V3, a coarser mesh of k-points changes the gradient by 13%.", "By Löwdin's projections, V1's d orbitals hold 3.99 electrons, and dxy + dx²−y² − (dxz + dyz)/2 − dz² is −0.01, with z along the axis of Vzz; V2's d orbitals hold 4.00 electrons, and dxy + dx²−y² − (dxz + dyz)/2 − dz² is −0.07, with z along the axis of Vzz; V3's d orbitals hold 3.98 electrons, and dxy + dx²−y² − (dxz + dyz)/2 − dz² is +0.01, with z along the axis of Vzz. These counts move charge from anions to cations, so they compare only between sites with like neighbours, and to about 0.03 electron. A positive imbalance makes Vzz more positive, but uneven p orbitals, which aren't counted, often outweigh it.", "At Mo, a coarser mesh of k-points may change the gradient by up to a quarter, or by 0.04 × 10²¹ V/m² where it is small.", "Where the asymmetry is near 1, Vzz's sign and axis say little.", "The remaining notes are on the crystal's structure and ground state.", "The magnetic order is undecided, since the lowest states are too close to rank with confidence."]}, "run_times": {"this_property": ["r²SCAN single point with electric field gradients, 2 runs (14 atoms, spin-polarised): 64 s (480 k-points) and 2.7 min (1,029 k-points) on 16 vCPUs.", "r²SCAN single point (14 atoms, 480 k-points, spin-polarised): 61 s on 16 vCPUs (AMD EPYC).", "Together these used 76 vCPU-minutes."]}}